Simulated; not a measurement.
{"formula": "PtCu5Au6", "space_group": "Immm", "property": "Mössbauer parameters", "of": {"nucleus": "197Au"}, "method": {"name": "r²SCAN", "program": "dft", "known_error": "Those of linear gold(I) were 11 to 38% too small, and those of square-planar gold(III) up to 1.9 mm/s off, most of all where the measured one is near zero."}, "notes": ["Spin–orbit coupling is left out, which can move the gradients at and beside Pt and Au. In our tests it moved some heavy elements' by next to nothing, and Bi's in Bi₂Se₃ by over half.", "Where the asymmetry is near 1, the signs and Vzz's axis say little."], "values": {"sites": {"Au1": {"isomer_shift_mm_per_s": null, "quadrupole_splitting_mm_per_s": 0.76, "Vzz_1e21_V_per_m2": 6.39, "asymmetry": 0.88, "Vzz_axis": "along c"}, "Au2": {"isomer_shift_mm_per_s": null, "quadrupole_splitting_mm_per_s": -0.73, "Vzz_1e21_V_per_m2": -6.15, "asymmetry": 0.88, "Vzz_axis": "at 77° to its shortest bond (to Cu)"}}}, "structure": {"cell": {"a": 4.061, "b": 7.302, "c": 12.037}, "sites": [["Pt", "2a", 0, 0, 0], ["Cu", "2d", 0.5, 0, 0.5], ["Cu", "4i", 0, 0, 0.3269], ["Cu", "4j", 0.5, 0, 0.159], ["Au", "4h", 0, 0.2325, 0.5], ["Au", "8l", 0, 0.2616, 0.1693]], "relaxed_in": "r²SCAN", "starting_structure": "a calculated one from the Alexandria database"}, "ground_state": {"method": "r²SCAN", "program": "dft", "energy_above_hull_meV_per_atom": 28, "magnetic_order": "none"}, "notes_on_the_results": {"notes": ["The parameters are for atoms at rest. Velocities are for the γ ray of 77.3 keV. The splitting has the sign of eQVzz, for the ground level's tabulated quadrupole moment Q of +547 mb (Stone, IAEA, INDC(NDS)-0833, 2021). A site's number counts its element's sites in the structure's order.", "At Au1 the isomer shift comes out as +0.92 mm/s.", "At Au2 the isomer shift comes out as +1.17 mm/s.", "By Löwdin's projections in the DFT code, Au1's d orbitals hold 9.74 electrons, and dxy + dx²−y² − (dxz + dyz)/2 − dz² is 0.00, with z along the axis of Vzz; Au2's d orbitals hold 9.75 electrons, and dxy + dx²−y² − (dxz + dyz)/2 − dz² is +0.01, with z along the axis of Vzz. These counts move charge from anions to cations, so they compare only between sites with like neighbours, and to about 0.03 electron. A positive imbalance makes Vzz more positive, but uneven p orbitals, which aren't counted, often outweigh it.", "The isomer shift is against a source in Pt, from the density at the nucleus by a straight line that is fitted to the measured shifts of 12 sites. It misses those by nearly a fifth of their range, so the shift isn't given as a value."]}, "run_times": {"this_property": ["r²SCAN single point with electric field gradients (12 atoms, 1,080 k-points): 71 s on 4 vCPUs (Intel Xeon).", "r²SCAN single point with electric field gradients on a coarser k-mesh as a check (12 atoms, 480 k-points): 40 s on 4 vCPUs (Intel Xeon).", "r²SCAN single point (12 atoms, 540 k-points): 19 s on 16 vCPUs (AMD EPYC).", "Together these used 12 vCPU-minutes."]}}